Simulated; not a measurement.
{"formula": "Ba4ZrO6", "space_group": "R-3c", "property": "elastic stiffness", "method": {"name": "r²SCAN, from the stresses under strains of about 1% with the atoms relaxed, at 0 K", "program": "dft", "known_error": "In our tests of r²SCAN on semiconductors and insulators without moments, the bulk modulus was typically 6% from the measured one (167 crystals), and the shear modulus 4%, mostly too high (57)."}, "notes": ["The constants are the independent ones, in Voigt's notation, with x along a and y in the plane of a and b.", "The first three moduli are a polycrystal's, as Hill's means of Reuss's and Voigt's bounds, and they give the sound speeds and the Debye temperature. The hydrostatic bulk modulus is a single crystal's, in the limit of zero pressure. The minimum conductivity is Cahill's estimate of what vibrations alone would carry in the same solid fully disordered, at high temperature, and isn't the crystal's.", "An elastically stable crystal can still have unstable vibrations.", "The remaining notes are on the crystal's structure and ground state.", "The gap in r²SCAN is typically 20 to 30% too narrow, by our tests."], "structure": {"cell": {"a": 10.412, "c": 12.926}, "sites": [["Ba", "6a", 0, 0, 0.25], ["Ba", "18e", 0.3611, 0, 0.25], ["Zr", "6b", 0, 0, 0], ["O", "36f", 0.0234, 0.1772, 0.4036]], "relaxed_in": "r²SCAN", "starting_structure": "a calculated one from the Materials Project"}, "values": {"bulk_modulus_GPa": 83.4, "shear_modulus_GPa": 38.9, "young_modulus_GPa": 101, "poisson_ratio": 0.3, "elastically_stable": true, "elastic_constants_GPa": {"C11": 128, "C12": 59.7, "C13": 47.5, "C33": 193, "C44": 34.5, "C14": 1.4}, "density_g_per_cm3": 6.05, "hydrostatic_bulk_modulus_GPa": 82.6, "bulk_modulus_bounds_GPa": [82.6, 84.3], "shear_modulus_bounds_GPa": [37.6, 40.2], "universal_anisotropy_index": 0.37, "bulk_over_shear_modulus": 2.14, "young_moduli_along_x_y_z_GPa": [96.2, 96.2, 169], "linear_compressibilities_along_x_y_z_per_TPa": [4.6, 4.6, 2.91], "longitudinal_sound_speed_km_per_s": 4.73, "transverse_sound_speed_km_per_s": 2.54, "mean_sound_speed_km_per_s": 2.83, "debye_temperature_K": 320, "minimum_lattice_thermal_conductivity_W_per_m_K": 0.78}, "ground_state": {"method": "r²SCAN", "program": "dft", "energy_above_hull_meV_per_atom": 53, "magnetic_order": "none"}, "run_times": {"this_property": ["r²SCAN relaxation in a fixed cell for the elastic constants, 5 runs (22 atoms, 54 k-points): from 9 s (1 step) to 20 s (4 steps) on 16 vCPUs (AMD EPYC), summing to 83 s."]}}